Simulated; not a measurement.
{"formula": "V2MoRu", "space_group": "P4/mmm", "property": "Mössbauer parameters", "of": {"nucleus": "99Ru"}, "method": {"name": "r²SCAN", "program": "dft", "known_error": "In our tests its isomer shifts missed 11 measured ones by 0.06 mm/s on average, of a range of 1.9."}, "notes": ["The parameters are for atoms at rest. Velocities are for the γ ray of 89.4 keV. The coupling is eQVzz, for the excited level's tabulated quadrupole moment Q of +231 mb (Stone, IAEA, INDC(NDS)-0833, 2021).", "The isomer shift is against Ru metal, from the density at the nucleus by a straight line that is fitted to the measured shifts of 11 sites. Four of those are complex ions, which we calculated in salts of our own choice. We haven't compared this nucleus's calculated couplings with measured ones."], "values": {"sites": {"Ru": {"isomer_shift_mm_per_s": 0.13, "quadrupole_coupling_mm_per_s": 0.49, "Vzz_1e21_V_per_m2": 6.28, "asymmetry": 0, "Vzz_axis": "along c"}}}, "structure": {"cell": {"a": 4.275, "c": 3.013}, "sites": [["V", "2e", 0, 0.5, 0.5], ["Mo", "1a", 0, 0, 0], ["Ru", "1c", 0.5, 0.5, 0]], "relaxed_in": "r²SCAN", "starting_structure": "a calculated one from the Open Quantum Materials Database"}, "ground_state": {"method": "r²SCAN", "program": "dft", "energy_above_hull_meV_per_atom": 0, "magnetic_order": "none"}, "notes_on_the_results": {"notes": ["By Löwdin's projections, Ru's d orbitals hold 7.31 electrons, and dxy + dx²−y² − (dxz + dyz)/2 − dz² is +0.05, with z along the axis of Vzz. These counts move charge from anions to cations, so they compare only between sites with like neighbours, and to about 0.03 electron. A positive imbalance makes Vzz more positive, but uneven p orbitals, which aren't counted, often outweigh it."]}, "run_times": {"this_property": ["r²SCAN single point with electric field gradients (4 atoms, 17,576 k-points): 16 s on 16 vCPUs (AMD EPYC).", "r²SCAN single point with electric field gradients (4 atoms, 7,056 k-points): 24 s on 4 vCPUs (AMD EPYC).", "r²SCAN single point (4 atoms, 3,630 k-points): 18 s on 4 vCPUs (AMD EPYC).", "Together these used 7.1 vCPU-minutes."]}}